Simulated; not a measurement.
{"formula": "TaFeB3", "space_group": "Cmcm", "property": "plasma frequency and Fermi velocity", "method": {"name": "r²SCAN", "program": "The DFT code and BoltzTraP2 26.3.1", "known_error": "In our tests on 28 metals, its plasma frequencies missed the measured ones by 13% in the median and were mostly too high, most of all in the magnets Fe and FeSn, at 1.7 and 2.6 times the measured."}, "notes": ["BoltzTraP2 interpolated the bands from 2358 irreducible k-points. The sums over the Fermi surface are at 300 K, without spin–orbit coupling, averaged over magnetic domains. The plasma frequency is Drude's, unscreened. All electrons are taken to have one mean free path λ, which isn't calculated. Correlations that make electrons heavier are left out.", "These are the figures of the magnetic order that is given, and can change much with that order.", "The remaining notes are on the crystal's structure and ground state.", "r²SCAN puts the magnetic metals Cr, Fe and Co too low in energy beside many of their compounds, so one that has been made can seem unstable, most of all where that element is among its competing phases.", "r²SCAN can give a metal moments that are too large, or that the real one lacks, and can choose the wrong order."], "caution": "The crystal's structure or ground state is in some doubt; see the notes after the results.", "structure": {"cell": {"a": 3.223, "b": 17.946, "c": 3.025}, "sites": [["Ta", "4c", 0, 0.0758, 0.25], ["Fe", "4c", 0, 0.7962, 0.25], ["B", "4c", 0, 0.3721, 0.25], ["B", "4c", 0, 0.4744, 0.25], ["B", "4c", 0, 0.6807, 0.25]], "relaxed_in": "r²SCAN", "starting_structure": "a calculated one from the Open Quantum Materials Database"}, "values": {"plasma_frequency_eV": 3.27, "rms_fermi_velocity_1e5_m_per_s": 3.49, "resistivity_times_mean_free_path_1e-16_ohm_m2": 17.3, "lowest_plasma_frequency_eV": 2.76, "highest_plasma_frequency_eV": 4.05, "resistivity_times_mean_free_path_along_best_axis_1e-16_ohm_m2": 11.8, "resistivity_times_mean_free_path_along_worst_axis_1e-16_ohm_m2": 23.0}, "ground_state": {"method": "r²SCAN", "program": "dft", "energy_above_hull_meV_per_atom": 37, "magnetic_order": "antiferromagnetic"}, "notes_on_the_results": {"notes": ["The plasma frequency is 4.05 eV along c, 2.83 along a and 2.76 along b, with a root mean square of 3.27. On their own k-mesh, these sums have 0.29 states per eV and atom at the Fermi level.", "The resistivity times λ is 11.8 × 10⁻¹⁶ Ω m² along c, 22.2 along a and 23.0 along b, with a harmonic mean of 17.3.", "The remaining notes are on the crystal's structure and ground state.", "In its magnetic order, a distortion shifts atoms by up to 0.01 Å, which is averaged out in the structure that is given."]}, "run_times": {"this_property": ["r²SCAN single point with band energies, 11 runs (20 atoms, 480 k-points, spin-polarised): from 32 s (bands at 121 k-points) to 67 s (bands at 590 k-points) on 16 vCPUs (AMD EPYC), summing to 8.4 min.", "BoltzTraP2, band interpolation and Boltzmann transport, 4 runs (20 atoms, 12 bands): from 3 s (121 irreducible k-points) to 23 s (2,358 irreducible k-points) on 4 vCPUs (Intel Xeon), summing to 36 s.", "Together these used 2.3 vCPU-hours."]}}